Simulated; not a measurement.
{"formula": "ScFe4Al", "space_group": "F-43m", "property": "plasma frequency and Fermi velocity", "method": {"name": "r²SCAN", "program": "The DFT code and BoltzTraP2 26.3.1", "known_error": "In our tests on 28 metals, its plasma frequencies missed the measured ones by 13% in the median and were mostly too high, most of all in the magnets Fe and FeSn, at 1.7 and 2.6 times the measured."}, "notes": ["BoltzTraP2 interpolated the bands from 104 irreducible k-points. The sums over the Fermi surface are at 300 K, without spin–orbit coupling. The plasma frequency is Drude's, unscreened. All electrons are taken to have one mean free path λ, which isn't calculated. Correlations that make electrons heavier are left out.", "These are the figures of the magnetic order that is given, and can change much with that order.", "The remaining notes are on the crystal's structure and ground state.", "r²SCAN puts the magnetic metals Cr, Fe and Co too low in energy beside many of their compounds, so one that has been made can seem unstable, most of all where that element is among its competing phases.", "r²SCAN can give a metal moments that are too large, or that the real one lacks, and can choose the wrong order."], "structure": {"cell": {"a": 6.909}, "sites": [["Sc", "4a", 0, 0, 0], ["Fe", "16e", 0.6251, 0.6251, 0.6251], ["Al", "4c", 0.25, 0.25, 0.25]], "relaxed_in": "r²SCAN", "starting_structure": "a calculated one from the Alexandria database"}, "values": {"plasma_frequency_eV": 3.94, "rms_fermi_velocity_1e5_m_per_s": 2.67, "resistivity_times_mean_free_path_1e-16_ohm_m2": 10.5, "spin_polarisation_of_current_percent": 34}, "ground_state": {"method": "r²SCAN", "program": "dft", "energy_above_hull_meV_per_atom": 68, "magnetic_order": "ferromagnetic"}, "notes_on_the_results": {"notes": ["The mean plasma frequency is 3.22 eV for the majority spin and 2.27 eV for the minority spin, which add in squares. In these sums the two spins have 0.26 and 0.89 states per eV and atom, with root-mean-square velocities of 4.60 and 1.75 × 10⁵ m/s. With one relaxation time, the current's spin polarisation is 34%, in favour of the majority spin."]}, "run_times": {"this_property": ["r²SCAN single point with band energies, 2 runs (6 atoms, 10×10×10 k-mesh, spin-polarised): 12 s (bands at 45 k-points) and 16 s (bands at 104 k-points) on 4 vCPUs (AMD EPYC).", "r²SCAN single point with band energies (6 atoms, 10×10×10 k-mesh, bands at 320 k-points, spin-polarised): 20 s on 16 vCPUs (AMD EPYC).", "BoltzTraP2, band interpolation and Boltzmann transport, 2 runs (6 atoms, 15 bands): 10 s (45 irreducible k-points) and 12 s (104 irreducible k-points) on 4 vCPUs (AMD EPYC).", "Together these used 8.7 vCPU-minutes."]}}